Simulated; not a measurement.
{"fragment": "Ru(cyclo[C(CH2CH2)CHCHCHCHCH])", "formula": "RuC8H9", "covered_by": "O*, 18 in the cell, or 13.3 a nm²", "face": "Ru(10-15)", "about": "Part of a network of reactions for the thermal atomic layer deposition of Ru on itself. The slab was cut from the crystal at rev-vdW-DF2's lattice (a = 2.711, c = 4.276 Å), and is 7.2 Å thick, with its lowest 50% of atoms held. It has narrow (0001) terraces, between steps of both close-packed sorts. In rev-vdW-DF2's tests of this slab with Cl, CO and an adatom, a finer k-mesh than the energies' moved an energy of adsorption by up to 0.01 eV (0.6%), a wider cell (where the site was the same) by 0.01 eV (0.6%), and more held layers by 0.13 eV (7.0%), where the percentages are of those energies' mean size.", "method": "Plane-wave PAW DFT in our DFT code. rev-vdW-DF2 made the structures and vibrations, from starts that learned potentials proposed, and r²SCAN+rVV10, optB88-vdW and RPBE are single points on those structures. optB88-vdW is close kin to rev-vdW-DF2, so their agreement shows little. RPBE has no dispersion, so it binds large fragments too weakly, to the slab and to each other. A star marks what is adsorbed. Energies are electronic, with no zero-point energy unless they say so. PET-MAD ran with D3 dispersion. The slab is Ru80, with its lowest 40 atoms held, in a cell of 1.35 nm² by 25 Å, with a dipole correction. Its k-mesh is 2×2 shifted for structures and 3×3 for energies, which are extrapolated from a Gaussian smearing of 0.2 eV. Each energy had a search for lower electronic states. rev-vdW-DF2's also tested for a magnet, and the other methods have spin only where it found one. In a bond or a structure the slab's atoms are marked (s) and the layer's (l), and z is from the slab's highest atom under the layer alone. Atoms count as bonded within 1.22 times the sum of their covalent radii plus 0.1 Å, and hollows of different stacking aren't told apart. Wavenumbers are with the slab held still, so by the reduced mass the stretch of a bond to one of its atoms is too low, by up to about half where that atom is much the lighter. The layer is held still too, so the stretch of a heavy atom's bond to one of its light atoms can be several times too low. The layer's copies are spectators, and whatever the equation names is added to them. Every structure has that same count, which stay whole on the slab but are arranged anew, and its energy is taken against the layer alone, as its own search arranged it, which needn't be the lowest way. What is added can squeeze the spectators into the rest of a small cell, which can cost more than on a wide face at this coverage. Only a metal atom that is added, bare or in a complex, may bond to spectators, and not if one of its ligands is their like. Any other bond to one counts as another species, and so as another step. Whether such a layer would form, or last at a process's temperature, isn't tested here.", "the_layer_alone_in_rev-vdW-DF2": {"copies_by_their_bonds": {"O to 3 Ru": 13, "O to 2 Ru": 5}}, "known_errors": ["Against 9 binding energies of H, O and small molecules on Ru, Rh and Ir, derived from measurements, the mean absolute error was 0.33 eV (29% of the mean size) in rev-vdW-DF2, 0.49 (43%) in r²SCAN+rVV10, 0.33 (29%) in optB88-vdW and 0.29 (25%) in RPBE. In rev-vdW-DF2, all of them were too strong. RPBE's error is mostly that of NH₃ and two alkanes, which it binds too weakly or not at all. In rev-vdW-DF2, 7 differences between them of over 0.2 eV (0.61 on average) were 25% off, and 100% had the right sign. So rev-vdW-DF2 missed our pass mark (0.2 eV and 25%, with differences under 50% off and 85% right in sign). Trends between faces are barely tested. No measured case had a halogen, a precursor or a large ligand, or was on Mo or a compound.", "In all 26 whole reactions that were checked against tabulated enthalpies (of metal halides, carbonyls and RuO₄), all four methods put the way from the gaseous precursor to the film too far uphill, by a mean 1.6 to 1.9 eV a molecule (47% to 57% of the mean size). Their spread doesn't show this error, and how it's shared among the steps is unknown.", "That check is of clean faces. Among spectators only two values were checked, water's binding among O on Ru and CO's barrier to burning among O on Rh (with 0.44 of a layer, against the measured 0.5), and the mean absolute error was 0.18 eV (20% of the mean size) in rev-vdW-DF2, 0.33 (37%) in r²SCAN+rVV10, 0.18 (21%) in optB88-vdW and 0.27 (30%) in RPBE. These are too few for a pass.", "A lower arrangement may exist. A fragment that is no step's reactant has seldom had such a start.", "Of 161 random states and tops on covered faces, a search twice as long from another seed found one lower by over 0.1 eV for 29 (18%), by 1.12 eV at most, and only a higher one for 25. It found one for 1 of the 2 that had none.", "In 14 random cases with no spin in the narrower cells, VASP's r²SCAN+rVV10 gave the saddles' heights over their two ends within 0.008 eV of this program's on average (1.0% of their mean size), and 0.04 eV at worst."], "search": "The learned potential PET-MAD relaxed 64 starts, and then 88 changes to the lowest. One more had DFT's state on the clean face, held while the spectators settled. Some were set aside, as two spectators came within bonding distance (7 starts); one of the slab's atoms left its site (1 start). Another learned potential relaxed the lowest again. DFT relaxed 5 of the proposed structures.", "reaction": "Ru(solid) + 8 CH4(g) → Ru(cyclo[C(CH2CH2)CHCHCHCHCH])* + 11.5 H2(g)", "its_energy_eV": {"covered": {"rev-vdW-DF2": 7.62, "r²SCAN+rVV10": 8.56, "optB88-vdW": 7.27, "RPBE": 10.14, "range": "2.87 eV, 34% of their mean size (1.29 eV without RPBE)", "signs": "agree"}, "clean": {"rev-vdW-DF2": 5.28, "r²SCAN+rVV10": 5.96, "optB88-vdW": 5.3, "RPBE": 8.1}}, "rise_from_the_clean_face_eV": {"rev-vdW-DF2": 2.33, "r²SCAN+rVV10": 2.6, "optB88-vdW": 1.97, "RPBE": 2.04, "range": "0.63 eV, 28% of their mean size (0.63 eV without RPBE)", "signs": "agree"}, "in_rev-vdW-DF2": {"bonded": "Ru to 5 Ru; Ru to a spectator's O (×2)", "bonded_on_the_clean_face": "Ru to 5 Ru; C to 1 Ru (×5)", "bonds_to_the_slab_Å": {"Ru1–Ru(s)": [2.59, 2.59, 2.91, 2.98, 3.13]}, "own_bonds_Å": {"Ru1–C2": 2.14, "C2–C5": 1.53, "C5–C8": 1.52, "C8–C9": 1.41, "C9–C11": 1.39, "C11–C13": 1.41, "C13–C15": 1.38, "C8–C17": 1.42, "C15–C17": 1.41}, "bader_charge_e": 1.19, "bader_charges_e": {"Ru1": 0.9, "C2": -0.12, "C5": 0.05, "C8": -0.03, "C9": 0.01, "C11": 0.01, "C13": 0.01, "C15": -0.01, "C17": -0.1}, "work_function_eV": {"the_layer_alone": 6.83, "with_it": 5.7}, "wavenumbers_cm-1": "31 57 68 99 118 122 137 166 199 260 304 356 410 462 484 577 608 670 706 741 773 851 872 920 968 981 992 995 1019 1034 1064 1091 1154 1169 1172 1205 1263 1326 1357 1409 1421 1429 1472 1548 1576 2921 2990 2993 3068 3082 3087 3093 3099 3104", "to_the_nearest_spectators_Å": ["Ru1–O(l) 1.84", "Ru1–O(l) 2.03", "H16–O(l) 2.72"], "structure_Å": "Ru1 0.00 0.00 0.89; C2 -0.19 1.51 2.40; H3 -0.71 2.34 1.91; H4 0.82 1.79 2.70; C5 -1.01 0.80 3.47; H6 -2.07 1.05 3.37; H7 -0.69 1.11 4.49; C8 -0.86 -0.70 3.31; C9 -1.97 -1.56 3.32; H10 -2.97 -1.14 3.45; C11 -1.81 -2.93 3.14; H12 -2.69 -3.57 3.15; C13 -0.54 -3.48 2.90; H14 -0.43 -4.55 2.73; C15 0.57 -2.66 2.87; H16 1.57 -3.07 2.72; C17 0.42 -1.27 3.07; H18 1.32 -0.66 3.22; Ru(s) -0.38 1.29 -1.69; Ru(s) -0.09 -1.35 -1.76; Ru(s) -2.49 -0.27 -1.00; Ru(s) 1.80 1.47 -0.25; Ru(s) 2.07 -1.04 -0.26; O(l) -1.83 -0.23 0.80; O(l) 1.98 0.21 1.28; O(l) 3.22 -2.34 0.69"}, "run_times": ["a search for a fragment's layers with the learned potential PET-MAD (112 atoms): 3,385 s on 16 vCPUs (AMD EPYC).", "anneals by molecular dynamics, and relaxations with a learned potential, and not DFT (98 atoms): 121 s on one shared H100.", "relaxations with a learned potential, and not DFT, 2 runs (98 to 116 atoms): 1 to 3 s each on one shared H100.", "rev-vdW-DF2 relaxation of a slab in our DFT code, 10 runs (98 to 116 atoms): 94 to 793 s each on 16 vCPUs (AMD EPYC, Intel Xeon).", "rev-vdW-DF2 single point on a slab in our DFT code, with a search for lower electronic states, 4 runs (98 to 116 atoms): 41 to 1,981 s each on 16 vCPUs (AMD EPYC, Intel Xeon).", "a search for a fragment's poses with the learned potential PET-MAD (98 atoms): 1,440 s on 16 vCPUs (Intel Xeon).", "a search for a fragment's poses among spectators with the learned potential PET-MAD (116 atoms): 1,094 s on 16 vCPUs (Intel Xeon).", "a search for spectators' places around a held fragment with the learned potential PET-MAD (116 atoms): 229 s on 16 vCPUs (Intel Xeon).", "r²SCAN+rVV10 single point on a slab in our DFT code, with a search for lower electronic states, 2 runs (98 to 116 atoms): 280 to 934 s each on 16 vCPUs (AMD EPYC, Intel Xeon).", "optB88-vdW single point on a slab in our DFT code, with a search for lower electronic states, 2 runs (98 to 116 atoms): 88 to 132 s each on 16 vCPUs (AMD EPYC).", "RPBE single point on a slab in our DFT code, with a search for lower electronic states, 2 runs (98 to 116 atoms): 114 to 127 s each on 16 vCPUs (AMD EPYC, Intel Xeon).", "rev-vdW-DF2 force constants of an adsorbate by finite differences in our DFT code, 3 runs (116 atoms): 930 to 1,295 s each on 16 vCPUs (AMD EPYC)."]}